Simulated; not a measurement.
{"fragment": "SiHF", "formula": "SiHF", "face": "C54-TiSi₂(131)", "about": "Part of a network of reactions for the thermal atomic layer deposition of TiSi2 on itself. The slab was cut from the crystal at rev-vdW-DF2's lattice (a = 4.805, b = 8.267, c = 8.541 Å), and is 7.5 Å thick, with its lowest 50% of atoms held and Si and Ti outermost. In rev-vdW-DF2 its surface energy is 10% above that of the lowest face that was tried, (111), at chemical potentials midway between those of the film's equilibria with its two neighbouring solids. In rev-vdW-DF2's tests of this slab with Cl, CO and an adatom, a finer k-mesh than the energies' moved an energy of adsorption by up to 0.01 eV (0.8%), a wider cell (where the site was the same) by 0.008 eV (0.5%), and more held layers by 0.01 eV (0.7%), where the percentages are of those energies' mean size. By rev-vdW-DF2's static energies this ending would take up more Si even at the film's Si-poor limit, so a lone fragment here binds to a face that would probably be partly covered. The film is taken to be this form of the crystal, though it may grow in another, or be amorphous.", "method": "Plane-wave PAW DFT. rev-vdW-DF2 made the structures and vibrations, from starts that learned potentials proposed, and r²SCAN+rVV10, optB88-vdW and RPBE are single points on those structures. optB88-vdW is close kin to rev-vdW-DF2, so their agreement shows little, and RPBE has no dispersion, so it binds large fragments too weakly. A star marks what is adsorbed. Each fragment is alone in its cell on a clean face, where a film that grows is crowded and rough. Energies are electronic, with no zero-point energy unless they say so. The slab is Ti24Si48, with its lowest 36 atoms held, in a cell of 1.11 nm² by 22.5 Å, with a dipole correction. Its k-mesh is 2×2 shifted for structures and 3×3 shifted for energies, which are extrapolated from a Gaussian smearing of 0.2 eV. Each energy had a search for lower electronic states. rev-vdW-DF2's also tested for a magnet, and the other methods have spin only where it found one. Free molecules and solids were relaxed in rev-vdW-DF2 too, in cells and meshes of their own, and each method has one cutoff for them and the slab. Atoms count as bonded within 1.22 times the sum of their covalent radii plus 0.1 Å, and hollows of different stacking aren't told apart. Wavenumbers are with the slab held still, so by the reduced mass the stretch of a bond to one of its atoms is too low, by up to about half where that atom is much the lighter.", "search": "The learned potential PET-MAD relaxed 40 starts, which were made by docking it at random sites. It then tried 16 changes to the lowest. Another learned potential relaxed 96 more starts. DFT relaxed 5 of the proposed structures.", "known_errors": ["Against 9 binding energies of H, O and small molecules on Ru, Rh and Ir, derived from measurements, the mean absolute error was 0.33 eV (29% of the mean size) in rev-vdW-DF2, 0.49 (43%) in r²SCAN+rVV10, 0.33 (29%) in optB88-vdW and 0.29 (25%) in RPBE. In rev-vdW-DF2, all of them were too strong. RPBE's error is mostly that of NH₃ and two alkanes, which it binds too weakly or not at all. In rev-vdW-DF2, 7 differences between them of over 0.2 eV (0.61 on average) were 25% off, and 100% had the right sign. So rev-vdW-DF2 missed our pass mark (0.2 eV and 25%, with differences under 50% off and 85% right in sign). Trends between faces are barely tested. No measured case had a halogen, a precursor or a large ligand, or was on Mo or a compound.", "A random 75 early fragments were searched again, about three times as hard and from another seed. In rev-vdW-DF2 that found a state over 0.1 eV lower (3% of a mean formation energy) in 6 of them, by at most 0.8 eV. The larger ones among them had had about 50 to 65 starts on PET-MAD, where later ones have 112."], "first_starts_that_became_something_else_on_PET-MAD": {"SiH* + F*": 6}, "formation_energy_eV": {"reaction": "HF(g) + SiH4(g) → SiHF* + 2 H2(g)", "rev-vdW-DF2": -2.34, "r²SCAN+rVV10": -2.53, "optB88-vdW": -2.28, "RPBE": -1.79, "range": "0.74 eV, 33% of their mean size (0.25 eV without RPBE)", "signs": "agree"}, "in_rev-vdW-DF2": {"bonded": "Si to 3 Si and 2 Ti; H to 1 Ti", "bonds_to_the_slab_Å": {"Si2–Si(s)": [2.34, 2.38, 2.65], "Si2–Ti(s)": [2.63, 2.98], "H3–Ti(s)": [1.91]}, "own_bonds_Å": {"F1–Si2": 1.63, "Si2–H3": 1.66}, "bader_charge_e": -0.44, "bader_charges_e": {"F1": -0.87, "Si2": 1.05, "H3": -0.62}, "work_function_eV": {"clean": 4.38, "with_it": 4.77}, "d_band_centre_of_the_bonded_atoms_when_clean_eV": 0.95, "largest_move_of_a_slab_atom_Å": 0.17, "wavenumbers_cm-1": "80 124 210 256 293 539 802 1285 1329", "poses_and_their_eV_above_it_on_the_structures_mesh": [["Si to 3 Si and 2 Ti; H to 1 Ti", 0.0], ["Si to 3 Si and 2 Ti; H to 1 Ti", 0.04], ["F to 1 Ti; Si to 1 Si and 2 Ti", 0.38]], "structure_Å": "F1 0.00 0.00 2.59; Si2 0.58 0.37 1.11; H3 2.09 0.67 1.72; Si(s) 1.43 -0.91 -0.70; Si(s) -1.48 0.38 -0.56; Si(s) 0.22 2.38 -0.03; Ti(s) 2.85 1.12 0.02; Ti(s) -0.77 -2.01 -0.08"}, "doubts": ["Some of these results are doubtful; see the notes after them."], "notes_on_the_results": {"doubts": ["In DFT 1 of its 5 starts didn't stay whole, and the lowest of those became SiH* + F*, so this minimum may be a high and short-lived one, whose energy is no guide to how strongly the face binds it."]}, "run_times": ["a search for a fragment's poses with the learned potential PET-MAD (75 atoms): 260 s on 16 vCPUs (Intel Xeon).", "relaxations with a learned potential, and not DFT (75 atoms): 13 s on one shared H100.", "rev-vdW-DF2 relaxation of a slab, 6 runs (72 to 75 atoms): 31 to 79 s each on 16 vCPUs (AMD EPYC, Intel Xeon).", "rev-vdW-DF2 single point on a slab, with a search for lower electronic states, 3 runs (72 to 75 atoms): 17 to 207 s each on 16 vCPUs (AMD EPYC, Intel Xeon).", "r²SCAN+rVV10 single point on a slab, with a search for lower electronic states, 2 runs (72 to 75 atoms): 97 to 146 s each on 16 vCPUs (AMD EPYC, Intel Xeon).", "optB88-vdW single point on a slab, with a search for lower electronic states, 2 runs (72 to 75 atoms): 32 to 41 s each on 16 vCPUs (AMD EPYC).", "RPBE single point on a slab, with a search for lower electronic states, 2 runs (72 to 75 atoms): 38 to 52 s each on 16 vCPUs (Intel Xeon).", "rev-vdW-DF2 force constants of an adsorbate by finite differences in the DFT code (75 atoms): 330 s on 16 vCPUs (Intel Xeon)."]}